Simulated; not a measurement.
{"formula": "LaTiO3", "space_group": "Pnma", "property": "relaxed structure and formation energy", "method": {"name": "r²SCAN+U (U = 1.4 eV on Ti)", "program": "dft", "known_error": "On oxides and halides with a U in our tests, it missed measured formation enthalpies by 0.03 eV per atom and volumes by 1% on average. Its competing phases and elements may have used one too. Put on one zero, their energies agreed within 0.13 meV per atom in nine of ten, but about one magnetic run in fifty ended in another state."}, "notes": ["A learned potential took the relaxation's first steps, and DFT finished it. No distortion of lower symmetry was looked for, except any that an order of spins or orbitals brings, so the crystal may be unstable against one.", "The hull is built from a list of measured and predicted phases of these elements, in the same method. Most of those were relaxed by a learned potential and then loosely by DFT, which in a few left the potential's cell as it was.", "The energies of the metals with a U, and of O₂, F₂ and Cl₂, each have a shift that is fitted to measured formation enthalpies.", "A label such as O1 counts that element's sites, in the structure's order.", "The formation energy is relative to double hcp La, Ti's fitted energy and O₂'s fitted energy.", "In our tests on six oxides and oxyhalides of Ti or V with one d electron, the gap in r²SCAN with a U was 0.1 to 0.7 eV too narrow in three, but about 0.8 too wide in the three whose measured gaps are only 0.1 to 0.2 eV.", "r²SCAN+U can choose the wrong magnetic order, or give one to a crystal that really has none.", "A U can give moments to a compound with one d electron that really has none, as it does the metal SrVO₃, and VO₂, whose ions really pair."], "caution": "Some of these results are doubtful; see the notes after them.", "values": {"formation_energy_eV_per_atom": -3.577, "energy_above_hull_meV_per_atom": 0, "band_gap_eV": 1.05, "gap_is_direct": false, "least_direct_gap_eV": 1.14, "density_g_per_cm3": 6.18, "volume_Å3_per_atom": 12.61, "magnetic_order": "antiferromagnetic", "kind_of_order_is_decided_in_this_method": true, "net_moment_μB_per_formula_unit": 0.0, "dimensions_of_bonding": 3, "is_polar": false, "nearest_neighbours_Å": {"Ti–O": 2.01, "La–O": 2.4}, "neighbours": {"La": "8 O at 2.40 to 2.76 Å [2 more O at 3.20 to 3.26 Å]", "Ti": "6 O (2 at 2.01, 2 at 2.05 and 2 at 2.09 Å) [TiO₆ octahedron]", "O1": "2 Ti at 2.05 Å (153° apart) and 2 La at 2.40 and 2.53 Å", "O2": "2 Ti at 2.01 and 2.09 Å (152° apart) and 3 La (1 at 2.45, 1 at 2.69 and 1 at 2.76 Å)"}, "shortest_distances_of_other_pairs_Å": {"La–Ti": 3.22, "La–La": 3.92, "Ti–Ti": 3.98}, "lowest_mixture_of_other_formulas": [{"formula": "La5Ti5O17", "space_group": "P2_1/c", "share_of_atoms": 0.6, "formation_energy_eV_per_atom": -3.643}, {"formula": "La2TiO5", "space_group": "Pnma", "share_of_atoms": 0.356, "formation_energy_eV_per_atom": -3.719, "structure_is_from": "the Materials Project"}, {"formula": "Ti", "share_of_atoms": 0.044}], "energy_above_that_mixture_meV_per_atom": -69}, "measured": ["Measured at an unlisted temperature: a = 5.616 Å, b = 7.915 Å and c = 5.634 Å (Physical Review B 68, 060401, 2003; COD 1532652). The relaxed volume is 0.8% larger. In the measured cell, the relaxed fractional coordinates put every atom within 0.04 Å of its measured place.", "The measured band gap is about 0.2 eV, at an unstated temperature, by optical spectroscopy, taken here to be of the form with space group Pnma (quoted by Fritsch et al., Physical Review B, 2001).", "The measured magnetic order is antiferromagnetic, in a G-type pattern, slightly canted, by neutron diffraction, on a single crystal, at low temperature (Keimer et al., arXiv:cond-mat/0002014, 2000).", "The measured ordered moment of its Ti atoms is 0.57 μB, at a low temperature, by neutron diffraction, on a powder (Cwik et al., arXiv:cond-mat/0302087, 2003).", "The measured Néel temperature is 146 K, by SQUID magnetometry, on a nearly stoichiometric sample (Cwik et al., arXiv:cond-mat/0302087, 2003).", "The measured highest Raman-active phonon that isn't an LO mode is 655 cm⁻¹, at room temperature, by Raman scattering, on an arc-melted bulk sample (Iliev et al., arXiv:physics/0310097, 2003).", "The measured hyperfine field of its Ti atoms is 9.2 T, at 1.5 K, by nuclear magnetic resonance, on a powder (Kiyama and Itoh, arXiv:cond-mat/0308462, 2003).", "A measured gap includes the effects of vibrations and of spin–orbit coupling, which usually narrow it, and an optical one is lower again by the exciton's binding. Where the gap is indirect, a value that isn't said to be direct or indirect may be the lowest direct gap.", "A real order can be non-collinear, or repeat over a longer distance than any of the few arrangements that are calculated.", "An ordered moment that is measured by neutrons includes the orbital part, and in an antiferromagnet is lowered by zero-point fluctuations of the spins, while a calculated one is the spin within a sphere.", "Measured: band gap 0.2 eV (300 K, optical conductivity).", "Measured: band gap 0.2 eV (orthorhombic perovskite, Pbnm).", "Measured on LaTiO3 (phase not stated): saturation moment per atom 0.0014 μB (polycrystal, 4.2 K, weak ferromagnet, approximate value).", "Measured on LaTiO3 (phase not stated): saturation moment per atom 0.0014 μB (4.2 K, weak ferromagnet).", "Measured: volume 12.52 Å³/atom (diffraction)."], "structure": {"cell": {"a": 5.637, "b": 7.963, "c": 5.621}, "sites": [["La", "4c", 0.0517, 0.25, 0.4922], ["Ti", "4a", 0, 0, 0], ["O", "4c", 0.4907, 0.25, 0.585], ["O", "8d", 0.1999, 0.5424, 0.7093]], "relaxed_in": "r²SCAN+U (U = 1.4 eV on Ti)", "before_relaxation": {"source": "a measured one from the Crystallography Open Database", "space_group": "Pnma", "cell": {"a": 5.616, "b": 7.915, "c": 5.634}, "sites": [["La", "4c", 0.0457, 0.25, 0.4916], ["Ti", "4a", 0, 0, 0], ["O", "4c", 0.4913, 0.25, 0.5799], ["O", "8d", 0.2059, 0.5417, 0.7096]]}}, "notes_on_the_results": {"notes": ["Through its 8 O, La shares faces with 2 Ti, edges with 4 La and 4 Ti, and corners with 6 La and 2 Ti. Through its 6 O, Ti shares faces with 2 La, edges with 4 La, and corners with 2 La and 6 Ti (Ti–O–Ti 152 to 153°).", "Another structure of this formula, one from the Materials Project in space group Pm-3m, lies 107 meV per atom above the crystal.", "The lowest calculated mixture of competing phases rests on the fitted energy of Ti, with which that metal's compounds are usually off by 0.1 eV for each of its atoms, and seldom by over 0.3. Alloys and other metal-rich compounds of Ti are left out in r²SCAN+U, and one of them might lower the mixture.", "Occupations of the d shells' natural orbitals, out of 1 for each spin, with U = 1.4 eV on Ti: Ti, majority 0.91, 0.24, 0.21, 0.14, 0.11 and minority 0.22, 0.20, 0.11, 0.10, 0.09.", "The electrons with a U may settle in several states, and this is the lowest that a search found in this cell.", "The band gap is indirect, from a point near k = (0.17, 0.5, 0) to Γ. The least direct gap lies at the zone-boundary point k = (0, 0.5, 0). Here k is in the reciprocal axes of the conventional cell."]}, "run_times": {"relaxation_and_ground_state": ["r²SCAN+U single point, 11 runs (20 atoms): from 8 s (72 k-points, light settings) to 18 s (90 k-points, spin-polarised, light settings) on 4 vCPUs (AMD EPYC), summing to 2.7 min.", "r²SCAN+U single point, 20 runs (spin-polarised): from 9 s (20 atoms, 72 k-points, light settings) to 35 s (20 atoms, 150 k-points) on 16 vCPUs (AMD EPYC), summing to 6.9 min.", "r²SCAN+U search for the lowest filling of the orbitals, 2 runs (20 atoms, 18 k-points, spin-polarised, light settings): 11 to 94 s each on 4 vCPUs (AMD EPYC).", "r²SCAN+U relaxation, 3 runs (20 atoms, spin-polarised): from 22 s (36 k-points, 8 steps) to 52 s (72 k-points, 9 steps) on 16 vCPUs (AMD EPYC), summing to 1.7 min.", "r²SCAN+U single point with band energies, 2 runs (20 atoms, 150 k-points, spin-polarised): 21 s (bands at 43 k-points) and 26 s (bands at 96 k-points) on 16 vCPUs (AMD EPYC).", "Together these used 2.8 vCPU-hours."]}}